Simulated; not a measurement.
{"formula": "MnPt15In4", "space_group": "P4/mmm", "property": "electric field gradients and quadrupole couplings", "method": {"name": "r²SCAN", "program": "dft", "known_error": "These runs use the DFT code's usual PAW data, as the ground state did."}, "notes": ["The gradients are for atoms at rest. Vzz is the tensor's principal value of largest size. A coupling is the size of eQVzz/h, for the isotope's tabulated quadrupole moment Q (Stone, IAEA, INDC(NDS)-0833, 2021). A site's number counts its element's sites in the structure's order.", "Spin–orbit coupling is left out, which can move the gradients at and beside Pt and In. In our tests it moved some heavy elements' by next to nothing, and Bi's in Bi₂Se₃ by over half.", "The gradients are those of the magnetic state, whose order, uneven filling of the orbitals or slight distortion can give a site a gradient or an asymmetry that the structure's symmetry forbids. Where it makes a site's atoms differ, the largest is given. An NQR line leaves out the hyperfine field of that order, which would split it.", "The remaining notes are on the crystal's structure and ground state.", "r²SCAN can give a metal moments that are too large, or that the real one lacks, and can choose the wrong order."], "caution": "Some of these results are doubtful; see the notes after them.", "values": {"sites": {"Mn": {"Vzz_1e21_V_per_m2": -0.37, "asymmetry": 0.0, "isotope": "55Mn", "quadrupole_coupling_size_MHz": 2.99, "highest_NQR_line_MHz": 0.896}, "Pt1": {"Vzz_1e21_V_per_m2": -5.61, "asymmetry": 0.0, "Vzz_axis": "along c"}, "Pt2": {"Vzz_1e21_V_per_m2": -10.0, "asymmetry": 0.07, "Vzz_axis": "at right angles to c"}, "Pt3": {"Vzz_1e21_V_per_m2": -8.94, "asymmetry": 0.0, "Vzz_axis": "along c"}, "Pt4": {"Vzz_1e21_V_per_m2": -10.0, "asymmetry": 0.0, "Vzz_axis": "along c"}, "Pt5": {"Vzz_1e21_V_per_m2": -7.45, "asymmetry": 0.02, "Vzz_axis": "at right angles to c"}, "Pt6": {"Vzz_1e21_V_per_m2": -10.5, "asymmetry": 0.09, "Vzz_axis": "at right angles to c"}, "In1": {"Vzz_1e21_V_per_m2": 0.39, "asymmetry": 0.0, "isotope": "115In", "quadrupole_coupling_size_MHz": 7.25, "highest_NQR_line_MHz": 1.21}, "In2": {"Vzz_1e21_V_per_m2": null}}}, "structure": {"cell": {"a": 3.998, "c": 19.935}, "sites": [["Mn", "1a", 0, 0, 0], ["Pt", "1c", 0.5, 0.5, 0], ["Pt", "2e", 0, 0.5, 0.5], ["Pt", "2h", 0.5, 0.5, 0.1965], ["Pt", "2h", 0.5, 0.5, 0.3988], ["Pt", "4i", 0, 0.5, 0.0951], ["Pt", "4i", 0, 0.5, 0.2977], ["In", "2g", 0, 0, 0.197], ["In", "2g", 0, 0, 0.399]], "relaxed_in": "r²SCAN", "starting_structure": "a calculated one from the Alexandria database"}, "ground_state": {"method": "r²SCAN", "program": "dft", "energy_above_hull_meV_per_atom": 4, "magnetic_order": "ferromagnetic", "kind_of_order_is_decided_in_this_method": false}, "notes_on_the_results": {"notes": ["In 10²¹ V/m², Vzz comes out as +0.01 (asymmetry 0.00) at In2. That isn't given as a value, since it changes much with the k-points.", "By Löwdin's projections in the DFT code, Pt2's d orbitals hold 9.01 electrons, and dxy + dx²−y² − (dxz + dyz)/2 − dz² is +0.06, with z along the axis of Vzz; Pt4's d orbitals hold 9.02 electrons, and dxy + dx²−y² − (dxz + dyz)/2 − dz² is +0.06, with z along the axis of Vzz; Pt6's d orbitals hold 9.02 electrons, and dxy + dx²−y² − (dxz + dyz)/2 − dz² is +0.06, with z along the axis of Vzz. These counts move charge from anions to cations, so they compare only between sites with like neighbours, and to about 0.03 electron. A positive imbalance makes Vzz more positive, but uneven p orbitals, which aren't counted, often outweigh it.", "The gradient at Pt1, Pt2, Pt3, Pt4, Pt5 and Pt6 is what is left of large parts that cancel.", "At Mn and In1, a coarser mesh of k-points may change the gradient by up to a quarter, or by 0.04 × 10²¹ V/m² where it is small.", "We haven't compared a gradient at Pt1, Pt2, Pt3, Pt4, Pt5 and Pt6 with measurement, so the known error doesn't cover it.", "The remaining notes are on the crystal's structure and ground state.", "The magnetic order is undecided, since the lowest states are too close to rank with confidence."]}, "run_times": {"this_property": ["r²SCAN single point with electric field gradients (20 atoms, 576 k-points, spin-polarised): 94 s on 16 vCPUs (Intel Xeon).", "r²SCAN single point with electric field gradients on a coarser k-mesh as a check (20 atoms, 324 k-points, spin-polarised): 56 s on 16 vCPUs (Intel Xeon).", "r²SCAN single point (20 atoms, 676 k-points, spin-polarised): 3.5 min on 16 vCPUs (Intel Xeon).", "Together these used 96 vCPU-minutes."]}}